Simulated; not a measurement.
{"reaction": "In(dmamp) → In + dmamp", "what": "Loss of dmamp from (1-dimethylamino-2-methyl-2-propoxo)indium as a radical, in the gas", "ligands": {"dmamp": "1-dimethylamino-2-methyl-2-propoxo"}, "about": "Each species is calculated as one uncharged molecule in vacuum, in its lowest form found, whatever its form in a real solid, liquid or vapour. Molecules are chosen to fill series, and some have never been made.", "series": ["Loss of dmamp from M(dmamp) as a radical, in the gas", "Loss of X from InX as a radical, in the gas"], "method": {"program": "Our DFT code, in Gaussian basis sets, with all electrons and scalar relativity (X2C).", "structures": "Shapes, conformers and spins were searched with the learned potential OrbMol-v2. The lowest few of each spin were then relaxed in PBE0-D3(BJ), which also gave the harmonic vibrations. That used x2c-TZVPPall on C and H, and the energies' basis on other atoms.", "energies": "Single points on those structures, each with a search for lower electronic states, in x2c-TZVPPall (quadruple zeta from K on) with added diffuse functions, and with no counterpoise correction. Open shells are unrestricted, and so is a singlet where that lowers it. Each species has the spin that is lowest in ωB97M-V, which is the main method. ωB97M(2) is a double hybrid.", "CCSD(T)": "On restricted Hartree–Fock orbitals, in x2c-TZVPPall, plus MP2's change on going to x2c-QZVPPall with added diffuse functions. Hf to Hg instead have cc-pwCVTZ-PP and cc-pwCVQZ-PP, with core potentials. The valence is correlated, with any shells just under it, and the rest is frozen. It isn't extrapolated to a complete basis.", "ωB97M-V in PySCF": "A repeat in a second code, PySCF, on the same structures, in def2-TZVPPD, which has core potentials beyond Kr and otherwise no relativity.", "thermal_terms": "An ideal gas at 1 bar, of rigid rotors with PBE0-D3(BJ)'s unscaled harmonic vibrations. The entropy of modes under about 100 cm⁻¹ is damped by Grimme's formula. Only one conformer counts, so entropies and free energies of floppy molecules are rough. All the methods share these terms, and the spin–orbit shift.", "charges_and_bond_orders": "Intrinsic charges and spin populations come from our DFT code's own form of intrinsic atomic orbitals, and bond orders are Wiberg–Mayer indices in similar orbitals.", "spin_orbit_coupling": "Only degenerate radicals' first-order lowering is counted, from their PBE0 orbitals, or for a free atom from our DFT code's built-in PBE atom."}, "check_against_measurements": "This reaction counts as unchecked, as the check had too few cases like it. On 36 measured main-group bond enthalpies (nearly all to H, halogens or alkyls, and none of them to Ga or In), ωB97M-V is off by a mean of 10 kJ/mol (3.1%), and passes the marks that were set beforehand.", "check_of_the_search": "Of 139 random reactions that were searched again, with 2.5 times the effort and other random starts, 0 of 263 species and 2 of 32 saddles came out over 4 kJ/mol lower. The largest fall in a barrier was 41 kJ/mol (13%). The reaction enthalpies moved by a mean of 0.1 kJ/mol (0.04%). That leaves out 1 whose repeat hadn't ended.", "doubts": ["In has a degenerate ground state, whose spin–orbit lowering (about 19 kJ/mol to first order) is treated only roughly, and may be missed in part or wholly. Every method shares that error.", "Some of these results are doubtful; see the notes after them."], "products_less_reactants": {"enthalpy_at_298_K_kJ_per_mol": {"ωB97M-V": 366.9, "PBE0-D3(BJ)": 344.4, "r²SCAN-D4": 337.8, "ωB97M(2)": 378.8, "CCSD(T)": 383.7, "ωB97M-V in PySCF": 365.1}, "agreement": "The 6 values agree on its sign. They span 46 kJ/mol, or 12% of ωB97M-V's.", "its_parts_kJ_per_mol": {"ωB97M-V electronic energy": 391.2, "spin–orbit shift": -18.9, "PBE0-D3(BJ) zero-point energy": -8.3, "heating to 298 K": 2.8}, "PBE0-D3(BJ)_entropy_at_298_K_J_per_mol_K": 140, "ωB97M-V_Gibbs_energy_at_1_bar_kJ_per_mol": {"298 K": 325, "500 K": 296, "700 K": 266}, "D3(BJ)_dispersion's_part_of_PBE0's_value_kJ_per_mol": 14.7}, "the_broken_bond_in_PBE0-D3(BJ)": {"ligand": "dmamp", "binds": "by 2 of its 2 possible donor atoms", "distances_Å": {"In–O": 2.071, "In–N": 2.6}, "sum_of_those_bonds'_orders": 0.99, "ligand's_intrinsic_charge_e": -0.4, "ligand's_Bader_charge_e": -0.67, "electronic_energy_to_part_the_unrelaxed_fragments_kJ_per_mol": 402, "their_relaxation_afterwards_kJ_per_mol": {"the rest": 0, "the ligand": -35}}, "ceilings_on_the_rate": {"method": "A rough ceiling, as no path was searched: the equilibrium constant, times the rate at which the two products would rejoin if every collision of hard spheres 5 Å across did so, and at most kT/h. A barrier to rejoining, a change of spin or the need to line up makes the real rate lower, perhaps by powers of ten. It's the forward rate alone, in the high-pressure limit, so a small molecule at a reactor's pressure can be far slower, and a surface far faster. The rates aren't checked against measurements, and an error of 10 kJ/mol changes one 8-fold at 300 °C. The methods share their entropies, whose error can be tenfold too, and isn't in the spread.", "200 °C": {"log10_of_the_rate_per_s": {"ωB97M-V": -23.4, "PBE0-D3(BJ)": -20.9, "r²SCAN-D4": -20.2, "ωB97M(2)": -24.7, "CCSD(T)": -25.3}, "spread_across_methods_in_powers_of_ten": 5.1, "in_ωB97M-V": {"set_by": "the products' parting", "ΔH_kJ_per_mol": 367, "log10_of_the_prefactor_of_exp(−ΔH/RT)_per_s": 17.2}}, "300 °C": {"log10_of_the_rate_per_s": {"ωB97M-V": -16.3, "PBE0-D3(BJ)": -14.3, "r²SCAN-D4": -13.7, "ωB97M(2)": -17.4, "CCSD(T)": -17.9}, "spread_across_methods_in_powers_of_ten": 4.2, "in_ωB97M-V": {"set_by": "the products' parting", "ΔH_kJ_per_mol": 368, "log10_of_the_prefactor_of_exp(−ΔH/RT)_per_s": 17.2}}, "400 °C": {"log10_of_the_rate_per_s": {"ωB97M-V": -11.3, "PBE0-D3(BJ)": -9.6, "r²SCAN-D4": -9.1, "ωB97M(2)": -12.3, "CCSD(T)": -12.7}, "spread_across_methods_in_powers_of_ten": 3.6, "in_ωB97M-V": {"set_by": "the products' parting", "ΔH_kJ_per_mol": 368, "log10_of_the_prefactor_of_exp(−ΔH/RT)_per_s": 17.2}}}, "species": [{"species": "In(dmamp)", "name": "(1-dimethylamino-2-methyl-2-propoxo)indium", "formula": "C6H14InNO", "spin": "singlet", "spins_tried": ["singlet", "triplet"], "starts_relaxed": {"by the learned potential": 30, "by DFT, until clearly higher": 2}, "in_PBE0-D3(BJ)": {"bonds_to_the_centre": [{"ligand": "dmamp", "count": 1, "binds": "by 2 of its 2 possible donor atoms", "distances_Å": {"In–O": 2.071, "In–N": 2.6}, "sum_of_those_bonds'_orders": 0.99, "ligand's_intrinsic_charge_e": -0.4}], "angles_degrees": {"N–In–O": [74]}, "centre's_charge_e": {"intrinsic": 0.4, "Bader": 0.67}, "dipole_moment_D": 3.67, "highest_filled_level_eV": -5.79, "orbital_gap_eV": 4.82, "zero_point_energy_kJ_per_mol": 522.3, "entropy_at_298_K_J_per_mol_K": 445, "strongest_harmonic_infrared_bands_[cm⁻¹,km/mol]": [[1234, 67], [2990, 93], [3001, 90], [3040, 58], [3118, 77]], "atoms_Å": "In 0.000 0.000 0.000; O 0.911 0.309 -1.834; C 1.374 1.558 -2.226; C 1.498 1.594 -3.748; C 2.757 1.816 -1.622; C 0.340 2.638 -1.840; N -0.141 2.556 -0.458; C -1.546 2.922 -0.360; C 0.635 3.368 0.465; H 2.211 0.833 -4.068; H 1.841 2.566 -4.111; H 0.533 1.366 -4.206; H 2.746 1.684 -0.538; H 3.457 1.081 -2.023; H 3.135 2.816 -1.851; H -0.522 2.471 -2.488; H 0.720 3.647 -2.053; H -1.719 3.963 -0.668; H -1.885 2.809 0.671; H -2.148 2.271 -0.994; H 0.301 3.184 1.488; H 1.692 3.123 0.399; H 0.518 4.440 0.251"}}, {"species": "In", "name": "indium atom", "formula": "In", "spin": "doublet", "⟨S²⟩_in_ωB97M-V": 0.753, "spins_tried": ["doublet", "quartet"], "in_PBE0-D3(BJ)": {"centre's_intrinsic_spin_population": 1.0, "dipole_moment_D": 0.0, "highest_filled_level_eV": -3.6, "orbital_gap_eV": 1.68, "zero_point_energy_kJ_per_mol": 0.0, "entropy_at_298_K_J_per_mol_K": 174, "atoms_Å": "In 0.000 0.000 0.000"}}, {"species": "dmamp", "name": "1-dimethylamino-2-methyl-2-propoxyl radical", "formula": "C6H14NO", "smiles": "CN(C)CC(C)(C)[O]", "spin": "doublet", "⟨S²⟩_in_ωB97M-V": 0.758}], "notes_on_the_results": {"doubts": ["Our DFT code warned of dmamp in CCSD(T) (large singles), so that method's value is less sure."]}, "run_times": ["search over shapes, conformers and spins, with the learned potential OrbMol-v2, 2 runs (22 to 23 atoms): 68 to 70 s each on 4 vCPUs (AMD EPYC).", "PBE0-D3(BJ) relaxations and vibrations, in our DFT code, 2 runs (22 to 23 atoms): 129 to 328 s each on 8 vCPUs (AMD EPYC).", "single points in four functionals, with PBE0's charges and bond orders, in our DFT code, 2 runs (22 to 23 atoms): 93 to 199 s each on 8 vCPUs (AMD EPYC).", "PBE0-D3(BJ) relaxations and vibrations, in our DFT code (1 atoms): 20 s on 4 vCPUs (AMD EPYC).", "single points in four functionals, with PBE0's charges and bond orders, in our DFT code (1 atoms): 30 s on 4 vCPUs (AMD EPYC).", "PBE0 single points without and with spin–orbit coupling, in our DFT code, 2 runs (22 to 23 atoms): 26 to 184 s each on 8 vCPUs (AMD EPYC, Intel Xeon).", "CCSD(T) in a triple-zeta basis, and MP2 in a quadruple-zeta one, in our DFT code, 2 runs (22 to 23 atoms): 587 to 1,587 s each on 32 vCPUs (AMD EPYC).", "PBE0 single points without and with spin–orbit coupling, in our DFT code (1 atoms): 10 s on 4 vCPUs (AMD EPYC).", "CCSD(T) in a triple-zeta basis, and MP2 in a quadruple-zeta one, in our DFT code (1 atoms): 14 s on 4 vCPUs (AMD EPYC).", "CCSD(T) in a triple-zeta basis, and MP2 in a quadruple-zeta one, in our DFT code, in which at least one calculation stopped for want of memory (22 atoms): 692 s on 16 vCPUs (AMD EPYC).", "PBE0-D3(BJ) single points of the two unrelaxed fragments, in our DFT code (22 atoms): 18 s on 8 vCPUs (AMD EPYC)."]}